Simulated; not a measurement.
{"formula": "Sc2W3Si4", "space_group": "Pnma", "property": "Bader charges", "method": {"name": "r²SCAN, with Bader's analysis of the density", "program": "our DFT code", "known_error": "In our tests on over 100 crystals, our DFT code's and VASP's mean charges of an element differed by 0.01 e in the median, and by about 0.3 e at most, in perchlorates, where our DFT code's match a calculation with all the electrons."}, "notes": ["Sites are numbered by element in the order of the structure's list, and are given only where an element's atoms differ by 0.05 e or more.", "A Bader charge is not an oxidation state: in a salt it's usually smaller, and in an alloy it also counts how the atoms share the space.", "Our own script averages the atoms' charges, and gives any maximum of the density on a bond between two like atoms of a non-metal or metalloid to those atoms.", "Electrons between the atoms, as in an electride, count as an atom's unless the density has a maximum there.", "The values leave out spin–orbit coupling."], "values": {"mean_charges_e": {"Sc": 1.52, "W": 0.08, "Si": -0.82}, "charges_of_unlike_sites_e": {"W1": 0.15, "W2": 0.04, "Si1": -0.68, "Si2": -0.83, "Si3": -0.88}, "mean_basin_volumes_Å3": {"Sc": 10.5, "W": 17.2, "Si": 16.7}}, "structure": {"cell": {"a": 6.534, "b": 12.61, "c": 6.766}, "sites": [["Sc", "8d", 0.004, 0.0921, 0.1696], ["W", "4c", 0.1636, 0.25, 0.4965], ["W", "8d", 0.17, 0.6239, 0.3346], ["Si", "4c", 0.033, 0.25, 0.8793], ["Si", "4c", 0.2982, 0.25, 0.1411], ["Si", "8d", 0.1657, 0.0443, 0.5376]], "relaxed_in": "r²SCAN", "starting_structure": "a calculated one from the Materials Project"}, "ground_state": {"method": "r²SCAN", "program": "our DFT code", "energy_above_hull_meV_per_atom": 0, "magnetic_order": "none"}, "run_times": {"this_property": ["Our DFT code, r²SCAN single point with Bader charges (36 atoms, 180 k-points): 46 s on 16 vCPUs (AMD EPYC)."]}}